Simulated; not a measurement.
{"material": "amorphous Ge₁₄Sb₉Te₇₁Se₆", "family": "selector and phase-change alloys", "design": {"base": "Te", "second": "Sb", "second_percent": 9, "third": "Ge", "third_percent": 14, "fourth": "Se", "fourth_percent": 6}, "nominal_atomic_percent": {"Ge": 14.0, "Sb": 9.0, "Se": 6.0, "Te": 71.0}, "method": "One cell of this glass, which learned potentials quenched from the melt and DFT then relaxed. One cell's values scatter about the glass's. The melts were cooled under a load, which was chosen to bring six trial glasses near their measured densities. So fast a quench leaves more disorder than a real glass has, and the composition may really crystallise or unmix. VASP then calculated the cells in r²SCAN+rVV10 at one k-point, without spin. A cell counts as relaxed if no force is over 0.15 eV/Å. A learned potential proposes how the ions follow a strain or a field, and directions in which it slides are pinned. That can leave one cell's modulus a fifth too high. The moduli are Voigt's averages, an upper bound. Neighbours are counted within 0.4 Å of the sum of their covalent radii but not across four-membered rings, and their means are over the atoms. The mean bond length averages each kind of bond's median. The formation energy is from the elements' crystals and molecules, whose runs had their own cutoff and k-meshes, with no correction. The electrons' responses are plain r²SCAN's. The spectrum is of independent electrons on a finer mesh, with the empty bands raised by HSE06's shift. Tauc's line is fitted where α is 100,000 to 400,000 per cm. The index is at 1550 nm, from that spectrum alone. The index leaves out the defects' absorption, below the Tauc gap or under 0.25 eV in r²SCAN. A nearly gapless cell's index can be a fifth from the others'.", "check_against_measurements": {"summary": "Against measurements on chalcogenide films and glasses, this method's mean error, and its root-mean-square error in a change, were: density 3% low and 4% (32 cases, and 1 with no value); Young's modulus 14% low and 20% (32 cases); index 7% high and 11% (18 cases); dielectric constant κ 4% high and 24% (8 cases, and 2 with no value); Tauc gap 22% low and 29% (27 cases). Over amorphous materials of all sorts, they were 1% high and 2% for 50 bond lengths, and 1% high and 13% for 53 coordination numbers. Between like materials the Tauc gap did no better than predicting no change. There were too few cases to judge dielectric constant κ. No formation energy or thermal conductivity was compared.", "properties": {"density": {"bar": "met", "least_change_taken_as_resolved": "10%"}, "Young's modulus": {"bar": "missed, with an error in a change of 20%, against a bar of 13% and 44% for predicting no change", "least_change_taken_as_resolved": "22%"}, "refractive index": {"bar": "missed, with an error in a change of 11%, against a bar of 3.5% and 22% for predicting no change", "least_change_taken_as_resolved": "13%"}, "mean bond length": {"bar": "missed, with an error in a change of 2.7% among films, against a bar of 2% and 22% for predicting no change", "least_change_taken_as_resolved": "4%"}, "mean coordination number": {"bar": "missed, with an error in a change of 13% (15% among films), against a bar of 10% and 69% for predicting no change", "least_change_taken_as_resolved": "17%"}}, "failed": {"Tauc gap, between like materials": "an error in a change of 29%, against a bar of 9% and 24% for predicting no change"}}, "atoms_in_the_cell": {"Ge": 14, "Sb": 10, "Se": 6, "Te": 72}, "density_g_per_cm3": 5.584, "youngs_modulus_gpa": 21.54, "mean_coordination": 2.608, "mean_bond_length_angstrom": 2.787, "formation_energy_ev_per_atom": 0.043, "refractive_index": 4.776, "tauc_gap_ev": 0.481, "bulk_modulus_gpa": 18.11, "shear_modulus_gpa": 8.273, "hse06_gap_between_levels_at_gamma_ev": 0.343, "failures": ["It gave no response to a field. Its gap in r²SCAN is under 0.25 eV, which is too narrow for a finite field."], "structure_from_the_learned_potential": {"cubic_cell_side_angstrom": 15.102, "positions_angstrom": {"Ge": [[2.786, 11.214, 13.067], [8.291, 14.749, 3.48], [0.06, 12.981, 4.954], [7.631, 15.095, 7.009], [0.102, 7.078, 4.788], [9.928, 11.581, 2.634], [9.805, 7.107, 13.137], [5.32, 0.52, 10.032], [7.031, 6.809, 2.009], [4.021, 0.719, 4.406], [11.85, 0.853, 7.648], [1.87, 3.904, 12.085], [1.006, 13.7, 0.872], [4.621, 4.413, 9.221]], "Sb": [[11.436, 8.677, 5.384], [11.032, 10.797, 13.871], [3.446, 11.238, 1.498], [15.033, 5.616, 8.129], [2.051, 3.996, 5.15], [11.801, 0.441, 0.717], [6.63, 7.029, 11.042], [9.371, 0.941, 10.334], [6.396, 3.227, 3.882], [9.514, 3.022, 12.782]], "Se": [[13.325, 6.449, 6.092], [0.403, 3.264, 6.995], [11.602, 10.44, 1.362], [4.767, 11.431, 14.338], [3.215, 13.859, 1.674], [5.89, 6.554, 8.653]], "Te": [[9.683, 5.11, 14.861], [9.812, 6.986, 6.982], [14.749, 8.995, 9.189], [14.707, 4.385, 13.244], [7.61, 13.448, 11.631], [3.076, 7.957, 1.536], [1.637, 10.9, 4.904], [5.8, 10.783, 3.065], [1.607, 1.413, 3.523], [12.877, 0.912, 5.263], [14.15, 13.27, 2.559], [7.643, 10.05, 7.785], [0.143, 8.323, 12.059], [1.952, 11.495, 9.135], [9.572, 1.933, 1.601], [5.569, 8.181, 0.31], [8.312, 9.152, 13.818], [1.774, 1.328, 11.654], [11.283, 6.464, 3.194], [6.78, 4.441, 0.915], [3.788, 4.677, 13.663], [4.178, 4.535, 2.388], [12.142, 8.136, 9.654], [7.812, 12.321, 1.268], [9.32, 6.181, 10.757], [6.449, 6.788, 4.579], [11.891, 3.23, 4.009], [0.332, 0.766, 14.705], [12.964, 3.992, 10.047], [4.997, 10.308, 6.78], [2.528, 2.561, 1.034], [5.354, 0.163, 12.584], [13.852, 12.788, 8.959], [10.921, 13.689, 3.759], [13.539, 2.424, 1.906], [10.796, 3.122, 8.499], [2.127, 6.848, 6.426], [8.791, 1.678, 5.293], [9.602, 13.405, 14.241], [7.273, 9.835, 10.516], [9.952, 14.129, 8.091], [6.19, 13.343, 9.104], [7.136, 2.236, 9.142], [3.751, 9.36, 9.09], [12.271, 7.893, 13.511], [3.001, 1.373, 9.156], [14.94, 9.338, 3.467], [2.885, 8.77, 12.161], [3.973, 13.646, 5.845], [6.961, 13.124, 5.321], [12.921, 12.636, 6.309], [0.786, 6.588, 14.476], [13.485, 12.492, 13.091], [9.906, 11.642, 10.876], [5.684, 3.913, 11.742], [2.327, 5.564, 10.133], [4.67, 2.591, 6.193], [11.349, 13.913, 11.882], [13.464, 6.757, 1.204], [9.44, 7.83, 1.542], [13.755, 0.467, 9.404], [0.726, 11.311, 14.731], [8.747, 5.16, 5.288], [0.377, 5.325, 2.915], [5.793, 0.825, 2.478], [1.289, 14.778, 6.356], [7.898, 1.431, 14.475], [11.006, 10.041, 8.05], [2.93, 13.035, 11.221], [4.079, 8.697, 4.137], [9.021, 9.965, 4.497], [12.025, 1.859, 13.295]]}}, "structure_relaxed_by_dft": {"cubic_cell_side_angstrom": 15.237, "positions_angstrom": {"Ge": [[2.708, 11.241, 13.182], [8.418, 14.801, 3.532], [0.162, 13.052, 5.13], [7.738, 0.041, 7.092], [0.16, 7.206, 4.867], [9.917, 11.621, 2.542], [9.891, 7.138, 13.234], [5.374, 0.605, 10.123], [7.079, 6.725, 2.202], [4.011, 0.683, 4.469], [11.962, 0.961, 7.703], [1.892, 4.001, 12.073], [0.943, 13.734, 0.978], [4.756, 4.47, 9.29]], "Sb": [[11.478, 8.714, 5.337], [11.052, 10.878, 13.863], [3.368, 11.253, 1.494], [15.144, 5.594, 8.163], [2.123, 4.048, 5.212], [11.964, 0.544, 0.741], [6.716, 7.061, 11.109], [9.463, 0.875, 10.448], [6.379, 3.246, 3.912], [9.47, 2.915, 12.926]], "Se": [[13.494, 6.624, 6.187], [0.384, 3.288, 7.005], [11.535, 10.459, 1.238], [4.709, 11.423, 14.47], [3.187, 13.877, 1.718], [5.974, 6.622, 8.706]], "Te": [[9.679, 5.19, 15.015], [9.944, 7.123, 7.107], [14.586, 9.696, 9.558], [14.852, 4.389, 13.256], [7.75, 13.716, 11.582], [3.279, 7.913, 1.499], [1.816, 11.023, 4.911], [5.737, 10.948, 3.097], [1.588, 1.39, 3.561], [12.987, 0.774, 5.313], [14.254, 13.319, 2.749], [7.664, 9.915, 7.684], [0.026, 8.385, 12.162], [2.046, 11.547, 9.181], [9.786, 2.043, 1.763], [5.832, 8.346, 0.496], [8.441, 9.251, 13.786], [1.772, 1.434, 11.636], [11.56, 6.326, 3.29], [6.671, 4.409, 1.003], [3.794, 4.77, 13.709], [4.129, 4.523, 2.475], [11.903, 8.8, 9.844], [7.771, 12.624, 1.391], [9.371, 6.059, 10.903], [6.486, 6.718, 4.788], [12.061, 3.127, 4.075], [0.385, 0.691, 14.929], [13.042, 4.259, 9.876], [5.016, 10.391, 6.816], [2.467, 2.443, 1.028], [5.493, 0.349, 12.67], [14.003, 12.977, 9.29], [10.951, 13.55, 3.895], [13.774, 2.407, 1.952], [11.004, 3.353, 8.244], [2.237, 6.858, 6.455], [8.863, 1.704, 5.307], [9.69, 13.513, 14.317], [7.571, 9.838, 10.441], [10.084, 14.323, 8.065], [6.185, 13.521, 9.157], [7.282, 2.245, 9.244], [3.817, 9.408, 9.163], [12.343, 7.971, 13.52], [3.05, 1.453, 9.205], [15.156, 9.496, 3.583], [2.776, 8.829, 12.169], [4.117, 13.814, 6.018], [7.136, 13.206, 5.424], [13.256, 12.622, 6.609], [0.746, 6.57, 14.539], [13.699, 12.729, 13.191], [10.028, 11.842, 10.889], [5.745, 4.03, 11.872], [2.412, 5.608, 10.087], [4.582, 2.621, 6.259], [11.428, 14.083, 12.044], [13.674, 6.773, 1.121], [9.583, 7.576, 1.729], [13.845, 0.588, 9.446], [0.61, 11.377, 14.859], [8.808, 5.148, 5.579], [0.332, 5.482, 2.916], [5.829, 0.786, 2.57], [1.394, 14.914, 6.457], [8.006, 1.454, 14.833], [10.953, 10.361, 7.789], [3.048, 13.019, 11.308], [4.125, 8.718, 4.178], [8.983, 9.745, 4.159], [12.061, 1.931, 13.448]]}}, "run_times": ["melt and quench on a learned NEP in LAMMPS, and an anneal on PET-MAD-S 1.6, 6 runs (97 to 102 atoms): 889 to 994 s each on 4 vCPUs (AMD EPYC).", "r²SCAN+rVV10 relaxation in VASP, 6 runs (97 to 102 atoms): 873 to 4,333 s each on 16 vCPUs (AMD EPYC, Intel Xeon).", "r²SCAN response to a field in VASP (97 atoms): 2,963 s on 16 vCPUs (AMD EPYC).", "r²SCAN+rVV10 force constants in VASP (97 atoms): 726 s on 16 vCPUs (AMD EPYC).", "r²SCAN+rVV10 elastic constants in VASP, 6 runs (97 to 102 atoms): 1,156 to 1,760 s each on 16 vCPUs (AMD EPYC, Intel Xeon).", "HSE06 levels in VASP, 4 runs (97 to 102 atoms): 239 to 347 s each on 16 vCPUs (AMD EPYC).", "r²SCAN optical spectrum in VASP, 4 runs (97 to 102 atoms): 786 to 926 s each on 16 vCPUs (AMD EPYC).", "r²SCAN response to a field in VASP, with no result, 3 runs: 121 to 8,214 s each on 16 vCPUs (AMD EPYC, Intel Xeon)."]}